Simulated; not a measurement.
{"formula": "AgF2", "space_group": "Pbca", "property": "surface energy and band edges", "of": {"face": "(0 1 0)", "termination": "F, with Ag at 1.11 Å beneath it as cut"}, "method": {"name": "r²SCAN on a slab, with HSE06 for the band edges that are marked so", "program": "dft", "known_error": "Magnets with a gap are untested, and on ten faces of other crystals ionisation energies were on average 0.8 eV too low in r²SCAN and 0.4 eV off in HSE06, and up to 1.7 and 1.1 too low."}, "notes": ["The slab was started in the crystal's magnetic order, and no other was tried at the face.", "The moments are sizes, for each element's outermost atoms, however deep those lie. Each is within a sphere whose radius is about 0.4 of its atom's shortest bond, so a change in that bond at the face changes the value by that alone.", "The cut breaks 13.4 Ag–F (2.09 Å) bonds per nm², for the two new faces together.", "The slab's atoms weren't shaken in DFT, so any distortion that orders the orbitals at the face may have been missed. In our tests with a U on six faces whose ions have a choice of orbitals, shaking lowered two surface energies, by 12 and 23%.", "The slab is bare and stoichiometric. A learned potential (PET-OMat) chose its cut and starting positions, from which r²SCAN relaxed it, with its middle held. A reconstruction may have been missed.", "The remaining notes are on the crystal's structure and ground state.", "r²SCAN can choose the wrong magnetic order, or give one to a crystal that really has none."], "caution": "Some of these results are doubtful; see the notes after them.", "values": {"surface_energy_J_per_m2": 0.6, "ionisation_energy_eV": 7.83, "electron_affinity_eV": 7.09, "ionisation_energy_hse06_eV": 9.13, "electron_affinity_hse06_eV": 6.55, "gap_at_face_eV": 0.74, "tensile_surface_stress_averaged_over_directions_N_per_m": -0.7, "outer_atoms_move_out_from_slab_middle_A": {"F": -0.06}, "moment_within_spheres_of_topmost_atoms_μB": {"Ag": 0.48}, "their_moment_within_spheres_in_the_crystal_μB": {"Ag": 0.48}}, "structure": {"cell": {"a": 5.145, "b": 5.622, "c": 5.782}, "sites": [["Ag", "4a", 0, 0, 0], ["F", "8c", 0.1872, 0.1978, 0.37]], "relaxed_in": "r²SCAN", "starting_structure": "a measured one from the Crystallography Open Database", "slab": {"atoms": 36, "thickness_A": 16.9, "surface_cell": {"a": 5.15, "b": 5.78, "gamma": 90.0}}}, "ground_state": {"method": "r²SCAN", "program": "dft", "energy_above_hull_meV_per_atom": 0, "magnetic_order": "antiferromagnetic"}, "notes_on_the_results": {"notes": ["Relaxing moves F atoms by up to 1.7 Å, so the values are of a face that has rearranged, and may no longer end as it was cut.", "The remaining notes are on the crystal's structure and ground state.", "Without a U, the gap in r²SCAN of a compound with moments on an open d shell can be several times too narrow."]}, "run_times": {"this_property": ["The learned potential PET-OMat, first guess at the structure, which DFT may not use (12 atoms): 11 s on 4 vCPUs (AMD EPYC).", "The learned potential PET-OMat, screening and relaxations of candidate slabs, 3 runs (at most 96 atoms): from 73 s (1 face) to 4.3 min (12 faces) on 16 vCPUs (AMD EPYC), summing to 7.2 min.", "r²SCAN relaxation in a fixed cell, 8 runs (spin-polarised, cell with vacuum): from 41 s (36 atoms, 20 k-points, 7 steps) to 2.0 min (48 atoms, 16 k-points, 6 steps) on 16 vCPUs, summing to 9.6 min.", "r²SCAN single point, 13 runs (spin-polarised): from 5 s (12 atoms, 175 k-points) to 2.2 min (48 atoms, 25 k-points, cell with vacuum) on 16 vCPUs, summing to 10 min.", "r²SCAN single point, 2 runs (24 atoms, 12 k-points, spin-polarised, cell with vacuum): 45 to 66 s each on 4 vCPUs (Intel Xeon).", "r²SCAN single point with band energies, 4 runs (spin-polarised, cell with vacuum): from 56 s (36 atoms, 30 k-points, bands at 38 k-points) to 1.7 min (36 atoms, 30 k-points, bands at 28 k-points) on 16 vCPUs, summing to 5.3 min.", "r²SCAN single point with band energies, 2 runs (12 atoms, bands at 1 k-point, spin-polarised): 17 s (54 k-points) and 29 s (108 k-points) on 4 vCPUs (Intel Xeon).", "HSE06 single point with band energies (12 atoms, 54 k-points, bands at 5 k-points, spin-polarised): 47 s on 16 vCPUs (Intel Xeon).", "HSE06 single point, 4 runs (spin-polarised, cell with vacuum): from 69 s (24 atoms, 12 k-points) to 5.0 min (36 atoms, 9 k-points) on 16 vCPUs, summing to 10 min.", "Together these used 12 vCPU-hours.", "These runs were for 4 cuts of its faces together."]}}